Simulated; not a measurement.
{"series": "CHCH2CHC* → CCH2CHC* + H*, on the clean faces of conductors", "what_changes": "the face", "about": "These values are gathered from the members' own records, and the series may have further members that aren't given here. A pair of members is compared in the methods that have both. The methods disagree on it if two put it in opposite orders, each by more than any stated margin, and it's otherwise too close to tell if one is within that margin. Signs are counted likewise. A percentage is null where the mean size is within the margin. Agreement between methods doesn't show that they're right.", "quantities": [{"quantity": "the reaction's energy, in eV", "methods_and_checks": ["Plane-wave PAW DFT. rev-vdW-DF2 made the structures and vibrations, from starts that learned potentials proposed, and r²SCAN+rVV10, optB88-vdW and RPBE are single points on those structures. optB88-vdW is close kin to rev-vdW-DF2, so their agreement shows little, and RPBE has no dispersion, so it binds large fragments too weakly. A star marks what is adsorbed. Each fragment is alone in its cell on a clean face, where a film that grows is crowded and rough. Energies are electronic, with no zero-point energy unless they say so. Against 9 binding energies of H, O and small molecules on Ru, Rh and Ir, derived from measurements, the mean absolute error was 0.33 eV (29% of the mean size) in rev-vdW-DF2, 0.49 (43%) in r²SCAN+rVV10, 0.33 (29%) in optB88-vdW and 0.29 (25%) in RPBE. In rev-vdW-DF2, all of them were too strong. RPBE's error is mostly that of NH₃ and two alkanes, which it binds too weakly or not at all. In rev-vdW-DF2, 7 differences between them of over 0.2 eV (0.61 on average) were 25% off, and 100% had the right sign. So rev-vdW-DF2 missed our pass mark (0.2 eV and 25%, with differences under 50% off and 85% right in sign). Trends between faces are barely tested. No measured case had a halogen, a precursor or a large ligand, or was on Mo or a compound."], "members": [{"member": "Ir(211)", "rev-vdW-DF2": -0.63, "r²SCAN+rVV10": -0.82, "optB88-vdW": -0.57, "RPBE": -0.59}, {"member": "Rh(211)", "rev-vdW-DF2": -0.42, "r²SCAN+rVV10": -0.6, "optB88-vdW": -0.29, "RPBE": -0.2}, {"member": "Ru(0001)", "rev-vdW-DF2": -0.46, "r²SCAN+rVV10": -0.51, "optB88-vdW": -0.41, "RPBE": -0.42}], "agreement": {"margin": 0.05, "all methods but RPBE": {"on_each_member's_sign": {"agree": 3, "disagree": 0}, "on_each_pair's_order": {"agree": 2, "disagree": 1}}, "all methods": {"on_each_member's_sign": {"agree": 3, "disagree": 0}, "on_each_pair's_order": {"agree": 2, "disagree": 1}}, "r²SCAN+rVV10 against rev-vdW-DF2": {"on_each_member's_sign": {"agree": 3, "disagree": 0}, "on_each_pair's_order": {"agree": 2, "disagree": 0, "too_close_to_tell": 1}, "mean_difference": -0.14, "mean_absolute_difference_as_percent_of_the_mean_size": 27.8, "mean_absolute_difference_in_changes_between_members_as_percent_of_their_mean_size": 66.7}, "optB88-vdW against rev-vdW-DF2": {"on_each_member's_sign": {"agree": 3, "disagree": 0}, "on_each_pair's_order": {"agree": 2, "disagree": 0, "too_close_to_tell": 1}, "mean_difference": 0.08, "mean_absolute_difference_as_percent_of_the_mean_size": 15.9, "mean_absolute_difference_in_changes_between_members_as_percent_of_their_mean_size": 38.1}, "RPBE against rev-vdW-DF2": {"on_each_member's_sign": {"agree": 3, "disagree": 0}, "on_each_pair's_order": {"agree": 2, "disagree": 0, "too_close_to_tell": 1}, "mean_difference": 0.1, "mean_absolute_difference_as_percent_of_the_mean_size": 19.9, "mean_absolute_difference_in_changes_between_members_as_percent_of_their_mean_size": 85.7}}}, {"quantity": "the barrier, as the rise from the reactants to the highest of them, the top and the products, in eV", "methods_and_checks": ["Plane-wave PAW DFT. rev-vdW-DF2 made the structures and vibrations, from starts that learned potentials proposed, and r²SCAN+rVV10, optB88-vdW and RPBE are single points on those structures. optB88-vdW is close kin to rev-vdW-DF2, so their agreement shows little, and RPBE has no dispersion, so it binds large fragments too weakly. A star marks what is adsorbed. Each fragment is alone in its cell on a clean face, where a film that grows is crowded and rough. Energies are electronic, with no zero-point energy unless they say so. Against 15 barriers of small molecules on Ru, Rh, Ir and NiAl, derived from measurements (three are those of functionals that match molecular beams, one of them RPBE), the mean absolute error was 0.41 eV (46% of the mean size) in rev-vdW-DF2, 0.50 (55%) in r²SCAN+rVV10, 0.35 (39%) in optB88-vdW and 0.16 (18%) in RPBE. On average rev-vdW-DF2 put the 7 from the gas 0.56 eV (77%) too low, the 5 splittings on the surface 0.29 eV (31%) too low and the 3 recombinations 0.28 eV (22%) too high. In rev-vdW-DF2, 29 differences between them of over 0.2 eV (0.87 on average) were 58% off, and 86% had the right sign. So rev-vdW-DF2 missed our pass mark (0.2 eV and 25%, with differences under 50% off and 85% right in sign). RPBE met it. Trends between faces are barely tested. No measured case had a halogen, a precursor or a large ligand, or was on Mo or a silicide."], "members": [{"member": "Ir(211)", "rev-vdW-DF2": 0.27, "r²SCAN+rVV10": 0.16, "optB88-vdW": 0.38, "RPBE": 0.27}, {"member": "Rh(211)", "rev-vdW-DF2": 0.47, "r²SCAN+rVV10": 0.44, "optB88-vdW": 0.58, "RPBE": 0.52}, {"member": "Ru(0001)", "rev-vdW-DF2": 0.22, "r²SCAN+rVV10": 0.22, "optB88-vdW": 0.25, "RPBE": 0.24}], "agreement": {"margin": 0.05, "all methods but RPBE": {"on_each_member's_sign": {"agree": 3, "disagree": 0}, "on_each_pair's_order": {"agree": 2, "disagree": 1}}, "all methods": {"on_each_member's_sign": {"agree": 3, "disagree": 0}, "on_each_pair's_order": {"agree": 2, "disagree": 1}}, "r²SCAN+rVV10 against rev-vdW-DF2": {"on_each_member's_sign": {"agree": 3, "disagree": 0}, "on_each_pair's_order": {"agree": 2, "disagree": 0, "too_close_to_tell": 1}, "mean_difference": -0.0467, "mean_absolute_difference_as_percent_of_the_mean_size": 14.6, "mean_absolute_difference_in_changes_between_members_as_percent_of_their_mean_size": 44.0}, "optB88-vdW against rev-vdW-DF2": {"on_each_member's_sign": {"agree": 3, "disagree": 0}, "on_each_pair's_order": {"agree": 2, "disagree": 0, "too_close_to_tell": 1}, "mean_difference": 0.0833, "mean_absolute_difference_as_percent_of_the_mean_size": 26.0, "mean_absolute_difference_in_changes_between_members_as_percent_of_their_mean_size": 32.0}, "RPBE against rev-vdW-DF2": {"on_each_member's_sign": {"agree": 3, "disagree": 0}, "on_each_pair's_order": {"agree": 2, "disagree": 0, "too_close_to_tell": 1}, "mean_difference": 0.0233, "mean_absolute_difference_as_percent_of_the_mean_size": 7.3, "mean_absolute_difference_in_changes_between_members_as_percent_of_their_mean_size": 20.0}}}]}